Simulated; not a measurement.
{"formula": "BaEuAu2", "space_group": "Pmn2_1", "property": "Mössbauer parameters", "of": {"nucleus": "151Eu"}, "method": {"name": "r²SCAN", "program": "dft", "known_error": "In our tests its isomer shifts missed 26 measured ones by 1.3 mm/s on average, of a range of 14."}, "notes": ["The parameters are for atoms at rest. Velocities are for the γ ray of 21.54 keV. The coupling is eQVzz, for the ground level's tabulated quadrupole moment Q of +903 mb (Stone, IAEA, INDC(NDS)-0833, 2021).", "The isomer shift is against EuF₃, from the density at the nucleus by a straight line that is fitted to the measured shifts of 26 sites. It spreads the shifts of Eu(II) about half as widely again as they are measured. For Eu(III) it has held only in oxides and a fluoride. Beside Cl and Br, r²SCAN left that ion partly divalent, and its shift 4 mm/s too low. We haven't compared this nucleus's calculated couplings with measured ones.", "Spin–orbit coupling is left out, which can move the gradients at and beside Eu and Au. In our tests it moved some heavy elements' by next to nothing, and Bi's in Bi₂Se₃ by over half.", "The gradients are those of the magnetic state, whose order, uneven filling of the orbitals or slight distortion can give a site a gradient or an asymmetry that the structure's symmetry forbids.", "In a metal, Eu that is really trivalent or of intermediate valence can come out too nearly divalent, with a shift that is several mm/s too low.", "The remaining notes are on the crystal's structure and ground state.", "r²SCAN puts Eu's filled 4f levels too high, which narrows the gap of a compound of divalent Eu or closes it, and its volume can be 5% too small.", "r²SCAN can choose the wrong magnetic order in a metal."], "caution": "The crystal's structure or ground state is in some doubt; see the notes after the results.", "values": {"sites": {"Eu": {"isomer_shift_mm_per_s": -6.9, "quadrupole_coupling_mm_per_s": 9.52, "Vzz_1e21_V_per_m2": 7.58, "asymmetry": 0.48, "Vzz_axis": "at 60° to its shortest bond (to Au)"}}}, "structure": {"cell": {"a": 4.851, "b": 8.064, "c": 6.168}, "sites": [["Ba", "2a", 0, 0.0698, 0], ["Eu", "2a", 0, 0.564, 0.2186], ["Au", "2a", 0, 0.2357, 0.5019], ["Au", "2a", 0, 0.6865, 0.7188]], "relaxed_in": "r²SCAN", "starting_structure": "a calculated one from the Open Quantum Materials Database"}, "ground_state": {"method": "r²SCAN", "program": "dft", "energy_above_hull_meV_per_atom": 14, "magnetic_order": "antiferromagnetic", "kind_of_order_is_decided_in_this_method": false}, "notes_on_the_results": {"notes": ["No hyperfine field is given, since in our tests at Eu and Gd its contact part was 3 to 8 times the whole measured field.", "The remaining notes are on the crystal's structure and ground state.", "The magnetic order is undecided, since the lowest states are too close to rank with confidence.", "Spin–orbit coupling takes the ground state's density of states at the Fermi level from 0.66 to 0.81 per eV per atom."]}, "run_times": {"this_property": ["r²SCAN single point with electric field gradients, 2 runs (16 atoms, spin-polarised): 77 s (210 k-points) and 2.5 min (384 k-points) on 16 vCPUs (Intel Xeon)."]}}